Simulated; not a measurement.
{"formula": "SrLaMgTaO6", "space_group": "Pc", "property": "point defect", "of": {"defect": "interstitial H"}, "method": {"name": "r²SCAN supercell at one k-point, searched from several starting structures in PBEsol, corrected for its size, and set against HSE06's band edges", "program": "VASP 6.6.1, with our DFT code for the band edges and the permittivity, and pydefect 0.10.1 for the correction", "known_error": "Hydrogen's levels were 0.07 eV from measured ones on average in eight semiconductors, though in wide gaps it came out deep where a shallow state is also seen; formation energies were 0.5 eV off for Schottky and Frenkel pairs, nearly all in halides, and a like calculation of neutral oxygen vacancies was 0.8 eV off."}, "notes": ["Charges from +1 to −1 were calculated, in a supercell of 80 atoms whose images lie 11.3 Å apart. There, at one mean-value k-point, away from Γ, VASP relaxed eleven defect structures with PBEsol, and then, with r²SCAN, the best at each charge that the defect held. A relaxation stops, often at its first step in the second functional, once it is predicted to gain under 4 meV more in the first or 8 meV in the second, and that gain is counted. One that runs out of steps may have up to 50 meV left. The size correction (after Kumagai and Oba) uses a static permittivity of 23 to 25 by axis.", "Only its likeliest places were calculated, so a lower one may have been missed. Only the nearest neighbours are listed, so longer bonds may be left out. In such a compound of Ta, HSE06's gap may be too wide as well as too narrow, and the levels' depths err with it. The edges' error also passes into the formation energies of charged states, and of those with a shallow or localised carrier.", "The remaining notes are on the crystal's structure and ground state.", "In a wide-gap oxide of Ti, V, Nb, Ta, Mo or W, the gap in r²SCAN is typically 0 to 15% below the measured edge of absorption, by our tests."], "caution": "Some of these results are doubtful; see the notes after them.", "values": {"host_band_gap_eV": 5.8, "stable_charges": [1, -1], "transition_levels": [{"charges": "+1/-1", "above_valence_band_eV": 4.04, "below_conduction_band_eV": 1.76}], "formation_energy_with_fermi_level_at_valence_band_top_eV": {"+1": -1.66, "-1": 6.42}, "formation_energy_with_fermi_level_in_mid_gap_eV": 1.24, "growth_for_these_energies": {"favours_the_defect": "most", "chemical_potentials_from_elements_at_0_K_eV": {"H": -0.71}, "in_equilibrium_with": ["H₂ gas at 1000 K and 1 bar"]}}, "structure": {"cell": {"a": 5.629, "b": 5.666, "c": 9.751, "beta": 125.24}, "sites": [["Sr", "2a", 0, 0.2248, 0], ["La", "2a", 0.4856, 0.2854, 0.4982], ["Mg", "2a", 0.2448, 0.248, 0.7501], ["Ta", "2a", 0.7448, 0.247, 0.2497], ["O", "2a", 0.0004, 0.4804, 0.7882], ["O", "2a", 0.068, 0.0427, 0.2914], ["O", "2a", 0.4407, 0.4652, 0.2169], ["O", "2a", 0.5013, 0.0345, 0.7092], ["O", "2a", 0.5651, 0.2691, 0.0067], ["O", "2a", 0.9074, 0.2355, 0.4943]], "relaxed_in": "r²SCAN", "starting_structure": "a calculated one from the Materials Project"}, "ground_state": {"method": "r²SCAN", "program": "our DFT code", "energy_above_hull_meV_per_atom": 0, "magnetic_order": "none"}, "notes_on_the_results": {"notes": ["Aligned by the mean electrostatic potential, HSE06's valence-band top lies 0.75 eV below r²SCAN's, and its conduction-band bottom 0.41 eV above r²SCAN's, whose gap is 4.65 eV with the supercell's settings. These values leave out spin–orbit coupling, which narrows the ground state's gap by 0.04 eV. Unless it is said below, a deep level stays put while those edges move, so its depth changes by that edge's shift.", "The level (+1/−1) takes more than one electron at once (negative U), and there the charge 0 lies 0.77 eV higher with its electron self-trapped (and its self-interaction taken out).", "At a charge of +1, it has 1 O at 0.98 Å. At a charge of −1, it has 1 Ta at 1.79 Å, 2 O at 2.07 to 2.10 Å and 1 La at 2.13 Å.", "Much of the conduction-band bottom lies on La, whose 4f levels r²SCAN misplaces, so the defect's levels are less sure than usual.", "These further numbers aren't settled. The distortion that traps the electron costs 1.11 eV, so that its light would peak at 3.70 eV.", "With the Fermi level at the valence-band top, the formation energy is 3.15 eV at a charge of 0. By these runs that charge is never stable.", "H₂ is taken as no richer than at 1000 K and 1 bar, and all else is at 0 K. Steam and hydrogen's other gaseous compounds are counted only as solids at 0 K, so in a crystal that hydrogen reduces easily the true formation energy is higher. With the Fermi level less than 1.66 eV above the valence-band top its energy is below zero, so it would form until it had pushed the Fermi level back."]}, "run_times": {"this_property": ["Our DFT code, r²SCAN single point (20 atoms, 36 k-points): 13 s on 4 vCPUs (Intel Xeon).", "Our DFT code, HSE06 single point with band energies (20 atoms, 24 k-points, bands at 2 k-points): 91 s on 16 vCPUs (AMD EPYC).", "Our DFT code, r²SCAN single point with band energies (20 atoms, 80 k-points, bands at 4 k-points): 25 s on 4 vCPUs (Intel Xeon).", "Our DFT code, r²SCAN DFPT Γ-point phonons, permittivity and Born charges with their ground state (20 atoms, 36 k-points, further k-points of its own for the field's response): 65 s on 16 vCPUs (AMD EPYC).", "pydefect, finite-size charge corrections, 18 runs: 2 to 3 s each on 4 vCPUs, summing to 37 s.", "Its runs, timed or not, include those on the perfect crystal, and any on an element, but not those behind its hull of competing phases."]}}